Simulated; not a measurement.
{"formula": "Sc4Ir2In5", "space_group": "P2/m", "property": "Mössbauer parameters", "of": {"nucleus": "193Ir"}, "method": {"name": "r²SCAN", "program": "dft", "known_error": "These runs use's own PAW data, which differ from the ground state's."}, "notes": ["Spin–orbit coupling is left out, which can move the gradients at and beside Ir and In. In our tests it moved some heavy elements' by next to nothing, and Bi's in Bi₂Se₃ by over half."], "structure": {"cell": {"a": 7.604, "b": 3.246, "c": 9.456, "beta": 94.39}, "sites": [["Sc", "2m", 0.2944, 0, 0.5615], ["Sc", "2m", 0.3172, 0, 0.1463], ["Ir", "2n", 0.4184, 0.5, 0.3569], ["In", "1b", 0, 0.5, 0], ["In", "2n", 0.0407, 0.5, 0.3311], ["In", "2n", 0.3357, 0.5, 0.8549]], "relaxed_in": "r²SCAN", "starting_structure": "a calculated one from the Alexandria database"}, "values": {"sites": {"Ir": {"isomer_shift_mm_per_s": 1.3, "quadrupole_splitting_mm_per_s": 3.6, "Vzz_1e21_V_per_m2": 23.3, "asymmetry": 0.12, "Vzz_axis": "along b"}}}, "ground_state": {"method": "r²SCAN", "program": "dft", "energy_above_hull_meV_per_atom": 9, "magnetic_order": "none"}, "notes_on_the_results": {"notes": ["The parameters are for atoms at rest. Velocities are for the γ ray of 73 keV. The splitting has the sign of eQVzz, for the ground level's tabulated quadrupole moment Q of +751 mb (Stone, IAEA, INDC(NDS)-0833, 2021).", "By Löwdin's projections in the DFT code, Ir's d orbitals hold 8.11 electrons, and dxy + dx²−y² − (dxz + dyz)/2 − dz² is +0.08, with z along the axis of Vzz. These counts move charge from anions to cations, so they compare only between sites with like neighbours, and to about 0.03 electron. A positive imbalance makes Vzz more positive, but uneven p orbitals, which aren't counted, often outweigh it.", "The isomer shift is against Ir metal, from the density at the nucleus by a straight line that is fitted to the measured shifts of 7 sites. So few sites make the known error itself unsure, and five of them are complex ions, which we calculated in salts of our own choice."]}, "run_times": {"this_property": ["r²SCAN single point with electric field gradients (11 atoms, 780 k-points): 84 s on 4 vCPUs (Intel Xeon).", "r²SCAN single point with electric field gradients on a coarser k-mesh as a check (11 atoms, 400 k-points): 97 s on 4 vCPUs (Intel Xeon).", "r²SCAN single point (11 atoms, 400 k-points): 21 s on 16 vCPUs (AMD EPYC).", "Together these used 18 vCPU-minutes."]}}